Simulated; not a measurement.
{"series": "A molecule breaks one of a surface atom's bonds (the etchant: HF; the proton's relay: none; the surface: Si(100)-(2×1), with one F on each dimer atom; the site: 1; the atom's end groups: F; the atom's bonds to the solid: 3; the strain, in %: -2; the kind of bond: one to the solid)", "what_changes": "the bond", "about": "These values are gathered from the members' own records, and the series may have further members that aren't given here. A pair of members is compared in the methods that have both. The methods disagree on it if two put it in opposite orders, each by more than any stated margin, and it's otherwise too close to tell if one is within that margin. Signs are counted likewise. A percentage is null where the mean size is within the margin. Agreement between methods doesn't show that they're right.", "quantities": [{"quantity": "the barrier from the lowest earlier minimum on the surface to the saddle, in eV", "methods_and_checks": ["Plane-wave PAW DFT on slabs in VASP 6.6.1, with no zero-point terms. A learned potential proposed the structures, r²SCAN+rVV10 converged them, and any other method is a single point on those. Where 17 saddles from the same search were set against experiments, mostly for small molecules on silicon and metals, r²SCAN+rVV10's energy from the gas was off by 0.38 eV on average (70% of their mean size), and too low in 16. Against seven measured activation energies of eliminations from silanes, halodisilanes and germanes in the gas, r²SCAN+rVV10 with zero-point terms was off by 0.18 eV on average (8%), and missed our mark on the changes between like reactions (0.28 eV off, or about 100% of their mean size). On those molecules ωB97M-V (7%) and CCSD(T) (5%) met our marks. The highest step of one atom's removal didn't predict the measured activation energies of eight whole etches of Si and SiO₂, and missed our mark. Three of those, all by halogens or their atoms, had a stage for which no path to a stable product was found, and the other five were off by 0.8 eV on average (about 80%). These checks, and any counts of repeated searches, are from calculations in our DFT code, another code. The quickest 26 of 28 steps that were searched afresh in both codes had the same sort of outcome, though in one a search found only a part of the path. Their r²SCAN+rVV10 barriers and other energies differed by a mean 0.018 eV (under 2%), and by at most 0.05 eV but for two reaction energies (0.13 and 0.28 eV), whose searches probably found different products. The other 2 weren't compared. RPBE has no dispersion term, so can put a state that dispersion binds, as it does a large adsorbed molecule, far too high. The methods' agreement is therefore also counted without it. A value “on a cluster” is a hybrid's on the slab, corrected to the named method on a cluster that is cut from it, and so isn't independent of that hybrid's."], "members": [{"member": "to *Si (a back bond)", "r²SCAN+rVV10": 1.57, "HSE06-D3(BJ)": 1.69, "rev-vdW-DF2": 1.5, "RPBE": 1.53, "ωB97M-V on a cluster": 1.74}, {"member": "to *SiF (a dimer bond)", "r²SCAN+rVV10": 1.56, "HSE06-D3(BJ)": 1.61, "rev-vdW-DF2": 1.45, "RPBE": 1.49, "ωB97M-V on a cluster": 1.63}], "agreement": {"margin": 0.03, "all methods but RPBE and ωB97M-V on a cluster": {"on_each_member's_sign": {"agree": 2, "disagree": 0}, "on_each_pair's_order": {"agree": 0, "disagree": 0, "too_close_to_tell": 1}}, "all methods": {"on_each_member's_sign": {"agree": 2, "disagree": 0}, "on_each_pair's_order": {"agree": 0, "disagree": 0, "too_close_to_tell": 1}}, "HSE06-D3(BJ) against r²SCAN+rVV10": {"on_each_member's_sign": {"agree": 2, "disagree": 0}, "on_each_pair's_order": {"agree": 0, "disagree": 0, "too_close_to_tell": 1}, "mean_difference": 0.085, "mean_absolute_difference_as_percent_of_the_mean_size": 5.4, "mean_absolute_difference_in_changes_between_members_as_percent_of_their_mean_size": null}, "rev-vdW-DF2 against r²SCAN+rVV10": {"on_each_member's_sign": {"agree": 2, "disagree": 0}, "on_each_pair's_order": {"agree": 0, "disagree": 0, "too_close_to_tell": 1}, "mean_difference": -0.09, "mean_absolute_difference_as_percent_of_the_mean_size": 5.8, "mean_absolute_difference_in_changes_between_members_as_percent_of_their_mean_size": null}, "RPBE against r²SCAN+rVV10": {"on_each_member's_sign": {"agree": 2, "disagree": 0}, "on_each_pair's_order": {"agree": 0, "disagree": 0, "too_close_to_tell": 1}, "mean_difference": -0.055, "mean_absolute_difference_as_percent_of_the_mean_size": 3.5, "mean_absolute_difference_in_changes_between_members_as_percent_of_their_mean_size": null}, "ωB97M-V on a cluster against r²SCAN+rVV10": {"on_each_member's_sign": {"agree": 2, "disagree": 0}, "on_each_pair's_order": {"agree": 0, "disagree": 0, "too_close_to_tell": 1}, "mean_difference": 0.12, "mean_absolute_difference_as_percent_of_the_mean_size": 7.7, "mean_absolute_difference_in_changes_between_members_as_percent_of_their_mean_size": null}}}, {"quantity": "the largest rise on the whole way from the reactants to the products, any desorption included, in eV", "methods_and_checks": ["Plane-wave PAW DFT on slabs in VASP 6.6.1, with no zero-point terms. A learned potential proposed the structures, r²SCAN+rVV10 converged them, and any other method is a single point on those. Where 17 saddles from the same search were set against experiments, mostly for small molecules on silicon and metals, r²SCAN+rVV10's energy from the gas was off by 0.38 eV on average (70% of their mean size), and too low in 16. Against seven measured activation energies of eliminations from silanes, halodisilanes and germanes in the gas, r²SCAN+rVV10 with zero-point terms was off by 0.18 eV on average (8%), and missed our mark on the changes between like reactions (0.28 eV off, or about 100% of their mean size). On those molecules ωB97M-V (7%) and CCSD(T) (5%) met our marks. The highest step of one atom's removal didn't predict the measured activation energies of eight whole etches of Si and SiO₂, and missed our mark. Three of those, all by halogens or their atoms, had a stage for which no path to a stable product was found, and the other five were off by 0.8 eV on average (about 80%). These checks, and any counts of repeated searches, are from calculations in our DFT code, another code. The quickest 26 of 28 steps that were searched afresh in both codes had the same sort of outcome, though in one a search found only a part of the path. Their r²SCAN+rVV10 barriers and other energies differed by a mean 0.018 eV (under 2%), and by at most 0.05 eV but for two reaction energies (0.13 and 0.28 eV), whose searches probably found different products. The other 2 weren't compared. RPBE has no dispersion term, so can put a state that dispersion binds, as it does a large adsorbed molecule, far too high. The methods' agreement is therefore also counted without it. A value “on a cluster” is a hybrid's on the slab, corrected to the named method on a cluster that is cut from it, and so isn't independent of that hybrid's."], "members": [{"member": "to *Si (a back bond)", "r²SCAN+rVV10": 1.57, "HSE06-D3(BJ)": 1.69, "rev-vdW-DF2": 1.5, "RPBE": 1.57, "ωB97M-V on a cluster": 1.74}, {"member": "to *SiF (a dimer bond)", "r²SCAN+rVV10": 1.56, "HSE06-D3(BJ)": 1.61, "rev-vdW-DF2": 1.45, "RPBE": 1.53, "ωB97M-V on a cluster": 1.63}], "agreement": {"margin": 0.03, "all methods but RPBE and ωB97M-V on a cluster": {"on_each_member's_sign": {"agree": 2, "disagree": 0}, "on_each_pair's_order": {"agree": 0, "disagree": 0, "too_close_to_tell": 1}}, "all methods": {"on_each_member's_sign": {"agree": 2, "disagree": 0}, "on_each_pair's_order": {"agree": 0, "disagree": 0, "too_close_to_tell": 1}}, "HSE06-D3(BJ) against r²SCAN+rVV10": {"on_each_member's_sign": {"agree": 2, "disagree": 0}, "on_each_pair's_order": {"agree": 0, "disagree": 0, "too_close_to_tell": 1}, "mean_difference": 0.085, "mean_absolute_difference_as_percent_of_the_mean_size": 5.4, "mean_absolute_difference_in_changes_between_members_as_percent_of_their_mean_size": null}, "rev-vdW-DF2 against r²SCAN+rVV10": {"on_each_member's_sign": {"agree": 2, "disagree": 0}, "on_each_pair's_order": {"agree": 0, "disagree": 0, "too_close_to_tell": 1}, "mean_difference": -0.09, "mean_absolute_difference_as_percent_of_the_mean_size": 5.8, "mean_absolute_difference_in_changes_between_members_as_percent_of_their_mean_size": null}, "RPBE against r²SCAN+rVV10": {"on_each_member's_sign": {"agree": 2, "disagree": 0}, "on_each_pair's_order": {"agree": 0, "disagree": 0, "too_close_to_tell": 1}, "mean_difference": -0.015, "mean_absolute_difference_as_percent_of_the_mean_size": 1.0, "mean_absolute_difference_in_changes_between_members_as_percent_of_their_mean_size": null}, "ωB97M-V on a cluster against r²SCAN+rVV10": {"on_each_member's_sign": {"agree": 2, "disagree": 0}, "on_each_pair's_order": {"agree": 0, "disagree": 0, "too_close_to_tell": 1}, "mean_difference": 0.12, "mean_absolute_difference_as_percent_of_the_mean_size": 7.7, "mean_absolute_difference_in_changes_between_members_as_percent_of_their_mean_size": null}}}, {"quantity": "the saddle's energy from the gas, in eV", "methods_and_checks": ["Plane-wave PAW DFT on slabs in VASP 6.6.1, with no zero-point terms. A learned potential proposed the structures, r²SCAN+rVV10 converged them, and any other method is a single point on those. Where 17 saddles from the same search were set against experiments, mostly for small molecules on silicon and metals, r²SCAN+rVV10's energy from the gas was off by 0.38 eV on average (70% of their mean size), and too low in 16. Against seven measured activation energies of eliminations from silanes, halodisilanes and germanes in the gas, r²SCAN+rVV10 with zero-point terms was off by 0.18 eV on average (8%), and missed our mark on the changes between like reactions (0.28 eV off, or about 100% of their mean size). On those molecules ωB97M-V (7%) and CCSD(T) (5%) met our marks. The highest step of one atom's removal didn't predict the measured activation energies of eight whole etches of Si and SiO₂, and missed our mark. Three of those, all by halogens or their atoms, had a stage for which no path to a stable product was found, and the other five were off by 0.8 eV on average (about 80%). These checks, and any counts of repeated searches, are from calculations in our DFT code, another code. The quickest 26 of 28 steps that were searched afresh in both codes had the same sort of outcome, though in one a search found only a part of the path. Their r²SCAN+rVV10 barriers and other energies differed by a mean 0.018 eV (under 2%), and by at most 0.05 eV but for two reaction energies (0.13 and 0.28 eV), whose searches probably found different products. The other 2 weren't compared. RPBE has no dispersion term, so can put a state that dispersion binds, as it does a large adsorbed molecule, far too high. The methods' agreement is therefore also counted without it. A value “on a cluster” is a hybrid's on the slab, corrected to the named method on a cluster that is cut from it, and so isn't independent of that hybrid's."], "members": [{"member": "to *Si (a back bond)", "r²SCAN+rVV10": 1.15, "HSE06-D3(BJ)": 1.38, "rev-vdW-DF2": 1.16, "RPBE": 1.57, "ωB97M-V on a cluster": 1.4}, {"member": "to *SiF (a dimer bond)", "r²SCAN+rVV10": 1.13, "HSE06-D3(BJ)": 1.3, "rev-vdW-DF2": 1.11, "RPBE": 1.53, "ωB97M-V on a cluster": 1.3}], "agreement": {"margin": 0.03, "all methods but RPBE and ωB97M-V on a cluster": {"on_each_member's_sign": {"agree": 2, "disagree": 0}, "on_each_pair's_order": {"agree": 0, "disagree": 0, "too_close_to_tell": 1}}, "all methods": {"on_each_member's_sign": {"agree": 2, "disagree": 0}, "on_each_pair's_order": {"agree": 0, "disagree": 0, "too_close_to_tell": 1}}, "HSE06-D3(BJ) against r²SCAN+rVV10": {"on_each_member's_sign": {"agree": 2, "disagree": 0}, "on_each_pair's_order": {"agree": 0, "disagree": 0, "too_close_to_tell": 1}, "mean_difference": 0.2, "mean_absolute_difference_as_percent_of_the_mean_size": 17.5, "mean_absolute_difference_in_changes_between_members_as_percent_of_their_mean_size": null}, "rev-vdW-DF2 against r²SCAN+rVV10": {"on_each_member's_sign": {"agree": 2, "disagree": 0}, "on_each_pair's_order": {"agree": 0, "disagree": 0, "too_close_to_tell": 1}, "mean_difference": -0.005, "mean_absolute_difference_as_percent_of_the_mean_size": 1.3, "mean_absolute_difference_in_changes_between_members_as_percent_of_their_mean_size": null}, "RPBE against r²SCAN+rVV10": {"on_each_member's_sign": {"agree": 2, "disagree": 0}, "on_each_pair's_order": {"agree": 0, "disagree": 0, "too_close_to_tell": 1}, "mean_difference": 0.41, "mean_absolute_difference_as_percent_of_the_mean_size": 36.0, "mean_absolute_difference_in_changes_between_members_as_percent_of_their_mean_size": null}, "ωB97M-V on a cluster against r²SCAN+rVV10": {"on_each_member's_sign": {"agree": 2, "disagree": 0}, "on_each_pair's_order": {"agree": 0, "disagree": 0, "too_close_to_tell": 1}, "mean_difference": 0.21, "mean_absolute_difference_as_percent_of_the_mean_size": 18.4, "mean_absolute_difference_in_changes_between_members_as_percent_of_their_mean_size": null}}}, {"quantity": "the adsorption energy, in eV", "methods_and_checks": ["Plane-wave PAW DFT on slabs in VASP 6.6.1, with no zero-point terms. A learned potential proposed the structures, r²SCAN+rVV10 converged them, and any other method is a single point on those. Where 17 saddles from the same search were set against experiments, mostly for small molecules on silicon and metals, r²SCAN+rVV10's energy from the gas was off by 0.38 eV on average (70% of their mean size), and too low in 16. Against seven measured activation energies of eliminations from silanes, halodisilanes and germanes in the gas, r²SCAN+rVV10 with zero-point terms was off by 0.18 eV on average (8%), and missed our mark on the changes between like reactions (0.28 eV off, or about 100% of their mean size). On those molecules ωB97M-V (7%) and CCSD(T) (5%) met our marks. The highest step of one atom's removal didn't predict the measured activation energies of eight whole etches of Si and SiO₂, and missed our mark. Three of those, all by halogens or their atoms, had a stage for which no path to a stable product was found, and the other five were off by 0.8 eV on average (about 80%). These checks, and any counts of repeated searches, are from calculations in our DFT code, another code. The quickest 26 of 28 steps that were searched afresh in both codes had the same sort of outcome, though in one a search found only a part of the path. Their r²SCAN+rVV10 barriers and other energies differed by a mean 0.018 eV (under 2%), and by at most 0.05 eV but for two reaction energies (0.13 and 0.28 eV), whose searches probably found different products. The other 2 weren't compared. RPBE has no dispersion term, so can put a state that dispersion binds, as it does a large adsorbed molecule, far too high. The methods' agreement is therefore also counted without it. A value “on a cluster” is a hybrid's on the slab, corrected to the named method on a cluster that is cut from it, and so isn't independent of that hybrid's."], "members": [{"member": "to *Si (a back bond)", "r²SCAN+rVV10": -0.42, "HSE06-D3(BJ)": -0.31, "rev-vdW-DF2": -0.34, "RPBE": 0.04, "ωB97M-V on a cluster": -0.34}, {"member": "to *SiF (a dimer bond)", "r²SCAN+rVV10": -0.42, "HSE06-D3(BJ)": -0.31, "rev-vdW-DF2": -0.34, "RPBE": 0.03, "ωB97M-V on a cluster": -0.33}], "agreement": {"margin": 0.03, "all methods but RPBE and ωB97M-V on a cluster": {"on_each_member's_sign": {"agree": 2, "disagree": 0}, "on_each_pair's_order": {"agree": 0, "disagree": 0, "too_close_to_tell": 1}}, "all methods": {"on_each_member's_sign": {"agree": 0, "disagree": 1, "too_close_to_tell": 1}, "on_each_pair's_order": {"agree": 0, "disagree": 0, "too_close_to_tell": 1}}, "HSE06-D3(BJ) against r²SCAN+rVV10": {"on_each_member's_sign": {"agree": 2, "disagree": 0}, "on_each_pair's_order": {"agree": 0, "disagree": 0, "too_close_to_tell": 1}, "mean_difference": 0.11, "mean_absolute_difference_as_percent_of_the_mean_size": 26.2, "mean_absolute_difference_in_changes_between_members_as_percent_of_their_mean_size": null}, "rev-vdW-DF2 against r²SCAN+rVV10": {"on_each_member's_sign": {"agree": 2, "disagree": 0}, "on_each_pair's_order": {"agree": 0, "disagree": 0, "too_close_to_tell": 1}, "mean_difference": 0.08, "mean_absolute_difference_as_percent_of_the_mean_size": 19.0, "mean_absolute_difference_in_changes_between_members_as_percent_of_their_mean_size": null}, "RPBE against r²SCAN+rVV10": {"on_each_member's_sign": {"agree": 0, "disagree": 1, "too_close_to_tell": 1}, "on_each_pair's_order": {"agree": 0, "disagree": 0, "too_close_to_tell": 1}, "mean_difference": 0.455, "mean_absolute_difference_as_percent_of_the_mean_size": 108.3, "mean_absolute_difference_in_changes_between_members_as_percent_of_their_mean_size": null}, "ωB97M-V on a cluster against r²SCAN+rVV10": {"on_each_member's_sign": {"agree": 2, "disagree": 0}, "on_each_pair's_order": {"agree": 0, "disagree": 0, "too_close_to_tell": 1}, "mean_difference": 0.085, "mean_absolute_difference_as_percent_of_the_mean_size": 20.2, "mean_absolute_difference_in_changes_between_members_as_percent_of_their_mean_size": null}}}, {"quantity": "the reaction energy, in eV", "methods_and_checks": ["Plane-wave PAW DFT on slabs in VASP 6.6.1, with no zero-point terms. A learned potential proposed the structures, r²SCAN+rVV10 converged them, and any other method is a single point on those. Where 17 saddles from the same search were set against experiments, mostly for small molecules on silicon and metals, r²SCAN+rVV10's energy from the gas was off by 0.38 eV on average (70% of their mean size), and too low in 16. Against seven measured activation energies of eliminations from silanes, halodisilanes and germanes in the gas, r²SCAN+rVV10 with zero-point terms was off by 0.18 eV on average (8%), and missed our mark on the changes between like reactions (0.28 eV off, or about 100% of their mean size). On those molecules ωB97M-V (7%) and CCSD(T) (5%) met our marks. The highest step of one atom's removal didn't predict the measured activation energies of eight whole etches of Si and SiO₂, and missed our mark. Three of those, all by halogens or their atoms, had a stage for which no path to a stable product was found, and the other five were off by 0.8 eV on average (about 80%). These checks, and any counts of repeated searches, are from calculations in our DFT code, another code. The quickest 26 of 28 steps that were searched afresh in both codes had the same sort of outcome, though in one a search found only a part of the path. Their r²SCAN+rVV10 barriers and other energies differed by a mean 0.018 eV (under 2%), and by at most 0.05 eV but for two reaction energies (0.13 and 0.28 eV), whose searches probably found different products. The other 2 weren't compared. RPBE has no dispersion term, so can put a state that dispersion binds, as it does a large adsorbed molecule, far too high. The methods' agreement is therefore also counted without it. A value “on a cluster” is a hybrid's on the slab, corrected to the named method on a cluster that is cut from it, and so isn't independent of that hybrid's."], "members": [{"member": "to *Si (a back bond)", "r²SCAN+rVV10": -0.76, "HSE06-D3(BJ)": -0.49, "rev-vdW-DF2": -0.6, "RPBE": -0.19, "ωB97M-V on a cluster": -0.69}, {"member": "to *SiF (a dimer bond)", "r²SCAN+rVV10": -1.59, "HSE06-D3(BJ)": -1.3, "rev-vdW-DF2": -1.35, "RPBE": -0.78, "ωB97M-V on a cluster": -1.54}], "agreement": {"margin": 0.03, "all methods but RPBE and ωB97M-V on a cluster": {"on_each_member's_sign": {"agree": 2, "disagree": 0}, "on_each_pair's_order": {"agree": 1, "disagree": 0}}, "all methods": {"on_each_member's_sign": {"agree": 2, "disagree": 0}, "on_each_pair's_order": {"agree": 1, "disagree": 0}}, "HSE06-D3(BJ) against r²SCAN+rVV10": {"on_each_member's_sign": {"agree": 2, "disagree": 0}, "on_each_pair's_order": {"agree": 1, "disagree": 0}, "mean_difference": 0.28, "mean_absolute_difference_as_percent_of_the_mean_size": 23.8, "mean_absolute_difference_in_changes_between_members_as_percent_of_their_mean_size": 2.4}, "rev-vdW-DF2 against r²SCAN+rVV10": {"on_each_member's_sign": {"agree": 2, "disagree": 0}, "on_each_pair's_order": {"agree": 1, "disagree": 0}, "mean_difference": 0.2, "mean_absolute_difference_as_percent_of_the_mean_size": 17.0, "mean_absolute_difference_in_changes_between_members_as_percent_of_their_mean_size": 9.6}, "RPBE against r²SCAN+rVV10": {"on_each_member's_sign": {"agree": 2, "disagree": 0}, "on_each_pair's_order": {"agree": 1, "disagree": 0}, "mean_difference": 0.69, "mean_absolute_difference_as_percent_of_the_mean_size": 58.7, "mean_absolute_difference_in_changes_between_members_as_percent_of_their_mean_size": 28.9}, "ωB97M-V on a cluster against r²SCAN+rVV10": {"on_each_member's_sign": {"agree": 2, "disagree": 0}, "on_each_pair's_order": {"agree": 1, "disagree": 0}, "mean_difference": 0.06, "mean_absolute_difference_as_percent_of_the_mean_size": 5.1, "mean_absolute_difference_in_changes_between_members_as_percent_of_their_mean_size": 2.4}}}]}